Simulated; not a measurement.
{"property": "core-level binding energies and their shifts (XPS)", "surface": "Ru(0001), with a quarter layer of O in hcp hollows (2×2)", "species": "SiH4 (silane), after a reaction on the surface. It is split into SiH2 (bonded to the surface's Ru) and 2 × H (bonded to the surface's Ru). Within the adsorbate 2 Si–H bonds opened.", "structure_from": "r²SCAN+rVV10 in our DFT code relaxed it, after a search with a learned potential. That search was for the whole adsorbate and met this product on the way, so other products may lie lower, and the barrier to it wasn't calculated. In that functional it lies at -2.55 eV from the clean slab and the free adsorbate.", "series": ["Core levels of the products of the adsorption of the hydrides of Si, P, S and Cl on Ru(0001), with a quarter layer of O in hcp hollows (2×2), changing the element", "Core levels of the products of the adsorption of the chlorosilanes on Ru(0001), with a quarter layer of O in hcp hollows (2×2), changing the number of Cl", "Core levels of the products of the adsorption of the methylsilanes on Ru(0001), with a quarter layer of O in hcp hollows (2×2), changing the number of methyl groups", "Core levels of the products of the adsorption of the dimethylaminosilanes on Ru(0001), with a quarter layer of O in hcp hollows (2×2), changing the number of amino groups", "Core levels of the products of the adsorption of SiHx on Ru(0001), with a quarter layer of O in hcp hollows (2×2), changing the number of H", "Core levels of the products of the adsorption of the compounds SiX4 on Ru(0001), with a quarter layer of O in hcp hollows (2×2), changing the ligands", "Core levels of the products of the adsorption of the compounds MH4 on Ru(0001), with a quarter layer of O in hcp hollows (2×2), changing the central atom M", "Core levels of the products of the adsorption of SiH4 on metals with adsorbed O, changing the metal, with its usual cover of O", "Core levels of the products of the adsorption of SiH4 on the metals, nitrides and oxides that meet in selective deposition, changing the surface", "Core levels of the products of the adsorption of SiH4 on Ru(0001), changing how the surface is ended"], "slab": "The slab was cut from the bulk crystal, with 4 atomic layers. The lowest 2 are held at the bulk's places. Here its cell has 64 Ru, 4 O, Si and 4 H in all, on 1.01 nm², which makes 0.99 of the added species per nm².", "definition": "A binding energy is the energy that takes one electron out of that atom's core shell, with the other electrons relaxed and the nuclei held, as in the main line of an X-ray photoelectron spectrum (XPS). It counts from the Fermi level. For a shift from a gas, the clean face's work function is added. A shift is this line less the other, so that a positive one is a higher binding energy. Its initial-state part is the change in the depth of the shell's Kohn–Sham level without a hole, and its final-state part is the rest, which is negative where the hole is better screened. Satellites, multiplets and vibrations are left out.", "method": "Plane-wave PAW DFT in VASP 6.6.1, in r²SCAN, RPBE and PBEsol, all on that one structure, with a cutoff of 450 eV, real-space projectors, Gaussian smearing of 0.15 eV, a shifted 3×3 mesh, and the Coulomb kernel cut off across the vacuum. The PAW files are Ru, O, Si_GW and H. Each energy is the difference of two self-consistent total energies, with and without the hole (ΔSCF). The hole is spherical and has no spin, and the rest of the core is frozen. The runs have no spin. The electron goes to the Fermi level. Our own classical correction, for a charge and its mirror image with the calculated dipole, takes out the repulsion of the hole's periodic images. Charges are Bader's, from critic2, and count the hole's own. They're only a rough guide to a shift, since a hole makes its atom's basin swell, and the border between two atoms of one element moves easily. So a species' gain of Bader electrons overstates what the hole draws from the slab, most of all where its atom is bonded to the surface. A bond here is a distance within about 0.4 Å of the sum of two covalent radii. For H that is 0.3 Å, but one of the species' that bridges to the surface stays bonded until it's about a fifth further off than in the free molecule.", "scale": "The calculation gives only differences, so each functional is made to match one measured line of each element, which no shift depends on: Si 2p3/2 at 107.1 eV in SiH4 gas (our estimate from the 107.3 eV that Ozaki et al., 2016 give for Si 2p, which we take for the doublet's centre); Ru 3d5/2 at 280 eV from the Fermi level in ruthenium (as given by the X-Ray Data Booklet).", "known_errors": "Our lab check was on faces of metals, clean and with atoms or small molecules. r²SCAN missed 19 measured shifts of the substrate's own top atoms by 0.07 eV on average, or 20% of their mean size (RPBE by 0.06 eV and PBEsol by 0.06 eV), and by 0.1 at most, and had the right sign in 15 of the 15 of 0.2 eV or more. It missed 34 binding energies by 0.20 eV on average, or 0.05% (RPBE by 0.26 eV and PBEsol by 0.27 eV), and by 0.7 at most. In a change of those from one species or surface to another it missed by 0.29 eV, or 23% of the changes' mean size. That met our own marks. It had no case like this one, with such a species on this sort of substrate, so these values' errors may be larger. On the molecules by which we chose the PAW files, r²SCAN's shifts differed on average from those of all-electron PySCF, whose whole core relaxes, by 0.18 eV for Si (7%; 6 molecules; 0.11 eV in the final-state part alone) and 0.34 eV for Ru (5%; 3 molecules; 0.07 eV in the final-state part alone). In tests on Al, Cu or Ru, a line moved by 0.02 eV on average and 0.07 at most with the holes twice as far apart, at the same coverage (6 holes, in PBEsol); by 0.01 eV on average and 0.02 at most with a finer k-mesh (6 holes, in PBEsol); by 0.04 eV on average and 0.14 at most with a cutoff of 600 eV and exact projectors (6 holes, in r²SCAN). At the top of a tall species the holes' distance moved one by 0.11 eV. No thicker slab of a metal was tested. No shift of a surface species from a free molecule was checked against measurements, and such a one also has the error of the face's vacuum level. The lines are for this coverage, and include the field of the species in the other cells. In three PBEsol tests outside metals, a quarter of the coverage moved a line by 0.14 to 0.37 eV, or 14 to 27% of the species' change to the vacuum level. A line also depends on its structure: bonds 0.02 Å shorter moved one molecule's Hf 4f by 0.22 eV.", "substrate": {"about": "Its own lines are of a hole in a supercell of 96 atoms of the bulk crystal, at the slab's calculated lattice. The scales' crystals have lattices of their own, so even a pure metal's line can differ a little from the one that sets its scale.", "binding_energy_eV": {"Ru 3d5/2": {"r²SCAN": 279.99, "RPBE": 280.0, "PBEsol": 279.99}}, "clean_face's_work_function_eV": {"r²SCAN": 5.21, "RPBE": 5.02, "PBEsol": 5.3}, "work_function_with_the_species_in_r²SCAN_eV": 4.96}, "lines": [{"line": "Si 2p3/2", "atom": "Si1", "which_is": "Si in SiH2, bonded to 2 H, and to 3 Ru of the surface", "atoms_like_it_with_itself": 1, "bond_lengths_ang": {"H": [1.48, 1.75], "surface Ru": [2.33, 2.33, 2.35]}, "height_over_the_clean_face's_outermost_heavy_atom_ang": 0.6, "binding_energy_eV": {"r²SCAN": 99.46, "RPBE": 99.52, "PBEsol": 99.58}, "shifts": [{"from": "free SiH4's Si bonded to 4 H", "eV": {"r²SCAN": -2.43, "RPBE": -2.56, "PBEsol": -2.22}, "initial-state_part_in_r²SCAN_eV": 1.53, "final-state_part_in_r²SCAN_eV": -3.96}], "in_r²SCAN": {"bader_charge_without_and_with_the_hole_e": [1.69, 0.52], "species'_gain_of_bader_electrons_with_the_hole": 1.6, "correction_for_the_hole's_images_already_included_eV": 0.0}}, {"line": "Ru 3d5/2", "atom": "Ru2", "which_is": "surface Ru bonded to H, O and 9 Ru, and to Si of the species", "atoms_like_it_with_itself": 2, "bond_lengths_ang": {"H": [1.79], "O": [2.06], "Ru": "2.67 to 2.80", "species Si": [2.33]}, "height_over_the_clean_face's_outermost_heavy_atom_ang": -1.0, "binding_energy_eV": {"r²SCAN": 280.0, "RPBE": 280.0, "PBEsol": 279.97}, "shifts": [{"from": "the substrate's own line", "eV": {"r²SCAN": 0.01, "RPBE": 0.0, "PBEsol": -0.02}, "initial-state_part_in_r²SCAN_eV": -0.01, "final-state_part_in_r²SCAN_eV": 0.02}], "in_r²SCAN": {"bader_charge_without_and_with_the_hole_e": [0.01, -0.27], "correction_for_the_hole's_images_already_included_eV": 0.0}}, {"line": "Ru 3d5/2", "atom": "Ru3", "which_is": "surface Ru bonded to 2 H, O and 9 Ru", "atoms_like_it_with_itself": 1, "bond_lengths_ang": {"H": [1.95, 1.96], "O": [2.02], "Ru": "2.63 to 2.79"}, "height_over_the_clean_face's_outermost_heavy_atom_ang": -1.1, "binding_energy_eV": {"r²SCAN": 279.98, "RPBE": 279.98, "PBEsol": 279.97}, "shifts": [{"from": "the substrate's own line", "eV": {"r²SCAN": -0.02, "RPBE": -0.02, "PBEsol": -0.03}, "initial-state_part_in_r²SCAN_eV": 0.11, "final-state_part_in_r²SCAN_eV": -0.13}], "in_r²SCAN": {"bader_charge_without_and_with_the_hole_e": [0.33, 0.01], "correction_for_the_hole's_images_already_included_eV": 0.0}}, {"line": "Ru 3d5/2", "atom": "Ru4", "which_is": "surface Ru bonded to H and 9 Ru, and to Si of the species", "atoms_like_it_with_itself": 1, "bond_lengths_ang": {"H": [1.7], "Ru": "2.61 to 2.77", "species Si": [2.35]}, "height_over_the_clean_face's_outermost_heavy_atom_ang": -1.2, "binding_energy_eV": {"r²SCAN": 279.71, "RPBE": 279.72, "PBEsol": 279.7}, "shifts": [{"from": "the substrate's own line", "eV": {"r²SCAN": -0.29, "RPBE": -0.27, "PBEsol": -0.29}, "initial-state_part_in_r²SCAN_eV": -0.38, "final-state_part_in_r²SCAN_eV": 0.09}], "in_r²SCAN": {"bader_charge_without_and_with_the_hole_e": [-0.1, -0.39], "correction_for_the_hole's_images_already_included_eV": 0.0}}, {"line": "Ru 3d5/2", "atom": "Ru5", "which_is": "surface Ru bonded to H and 9 Ru", "atoms_like_it_with_itself": 2, "bond_lengths_ang": {"H": [1.9], "Ru": "2.56 to 2.72"}, "height_over_the_clean_face's_outermost_heavy_atom_ang": -1.2, "binding_energy_eV": {"r²SCAN": 279.52, "RPBE": 279.54, "PBEsol": 279.54}, "shifts": [{"from": "the substrate's own line", "eV": {"r²SCAN": -0.47, "RPBE": -0.46, "PBEsol": -0.45}, "initial-state_part_in_r²SCAN_eV": -0.4, "final-state_part_in_r²SCAN_eV": -0.07}], "in_r²SCAN": {"bader_charge_without_and_with_the_hole_e": [0.04, -0.25], "correction_for_the_hole's_images_already_included_eV": 0.0}}], "agreement_of_the_functionals": {"shifts_whose_sign_they_agree_on": 3, "shifts_whose_sign_they_disagree_on": 0, "other_shifts_within_0.1_eV_of_zero_in_one_or_more": 2, "their_mean_span": "0.08 eV, or 13% of the shifts' mean size"}, "clean_face's_top_atoms'_binding_energies_in_r²SCAN_eV": ["Ru bonded to O and 9 Ru, 1.1 Å deep: 280.10", "Ru bonded to 9 Ru, 1.2 Å deep: 279.49", "Ru bonded to 12 Ru, 3.2 Å deep: 280.20"], "structure": {"about": "In Å, with z along the outward normal. The atoms with lines are numbered, and the rest of the species and the slab's nearest atoms follow.", "cell_ang": [[10.788, 0.0, 0.0], [-5.394, 9.343, 0.0], [0.0, 0.0, 20.0]], "atoms": ["Si1 0.00 0.00 0.00", "Ru2 1.37 -0.88 -1.66", "Ru3 0.00 -3.18 -1.74", "Ru4 0.00 1.52 -1.79", "Ru5 -2.72 -3.20 -1.87", "H -0.01 -0.07 1.48", "H 0.00 1.75 -0.10", "H 1.46 -2.39 -0.70", "H -1.45 -2.39 -0.70", "O 0.00 -4.85 -0.62", "O 2.89 0.00 -0.59", "Ru -1.37 -0.89 -1.66", "Ru -2.70 -4.78 -3.88", "Ru -4.07 -2.41 -3.89", "Ru -1.33 -2.41 -3.88", "Ru 1.38 2.26 -3.88", "Ru -1.38 2.26 -3.88", "Ru 1.32 -2.40 -3.88", "Ru 0.00 -0.12 -3.88", "Ru 1.44 3.77 -1.78", "Ru -1.43 3.78 -1.79", "Ru 0.00 -4.75 -3.92", "Ru -5.40 -3.10 -1.80", "Ru 2.71 -3.20 -1.87", "Ru -4.14 -0.90 -1.80", "Ru -1.43 -5.57 -1.78", "Ru 2.72 1.57 -1.79", "Ru -2.72 1.57 -1.79", "Ru 2.70 -0.08 -3.93", "Ru 4.14 -0.91 -1.80", "Ru 1.43 -5.57 -1.78"]}, "run_times": ["the ground state of a slab in VASP, in PBEsol and then RPBE and then r²SCAN (73 atoms): 2,058 s on 16 vCPUs (AMD EPYC).", "a core hole of a slab in VASP, in PBEsol and then RPBE and then r²SCAN, 5 runs (73 atoms): 1,000 to 2,049 s each on 16 vCPUs (AMD EPYC, Intel Xeon)."]}